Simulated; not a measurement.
{"formula": "NbMoB3", "space_group": "Cmcm", "property": "relaxed structure and formation energy", "method": {"name": "r²SCAN", "program": "dft", "known_error": "On alloys and other crystals with few anions or none in our tests, it missed measured formation enthalpies by 0.05 eV per atom and volumes by 1.5% on average. Its competing phases and elements may have used one too. Put on one zero, their energies agreed within 0.13 meV per atom in nine of ten, but about one magnetic run in fifty ended in another state."}, "notes": ["A learned potential took the relaxation's first steps, and DFT finished it. No distortion of lower symmetry was looked for, except any that an order of spins or orbitals brings, so the crystal may be unstable against one.", "The hull is built from a list of measured and predicted phases of these elements, in the same method. Most of those were relaxed by a learned potential and then loosely by DFT, which in a few left the potential's cell as it was.", "In our tests the cohesive energies of 22 transition metals missed by 0.4 eV per atom on average, and a compound carries its elements' errors in proportion.", "The states at the Fermi level are averaged over about 0.1 eV.", "A label such as B1 counts that element's sites, in the structure's order.", "The formation energy is relative to bcc Nb, bcc Mo and α-rhombohedral B.", "Our list of phases has no other structure of this formula, so none was compared."], "values": {"formation_energy_eV_per_atom": -0.67, "energy_above_hull_meV_per_atom": 0, "cohesive_energy_eV_per_atom": 6.8, "band_gap_eV": 0.0, "states_at_fermi_level_per_eV_per_atom": 0.33, "unenhanced_sommerfeld_coefficient_mJ_per_K2_per_mol_of_atoms": 0.77, "density_g_per_cm3": 7.61, "volume_Å3_per_atom": 9.66, "magnetic_order": "none", "dimensions_of_bonding": 3, "is_polar": false, "nearest_neighbours_Å": {"B–B": 1.79, "Mo–B": 2.28, "Nb–B": 2.42}, "neighbours": {"Nb": "12 B (8 at 2.42, 2 at 2.43 and 2 at 2.49 Å), 2 Mo at 2.95 Å and 6 Nb (2 at 3.10, 2 at 3.14 and 2 at 3.24 Å)", "Mo": "7 B (2 at 2.28, 4 at 2.33 and 1 at 2.48 Å), 8 Mo (4 at 2.91, 2 at 3.10 and 2 at 3.24 Å) and 2 Nb at 2.95 Å", "B1": "3 B (1 at 1.82 and 2 at 1.84 Å), 2 Mo at 2.28 Å and 4 Nb at 2.42 Å", "B2": "3 B (2 at 1.79 and 1 at 1.82 Å) and 6 Nb (4 at 2.42 and 2 at 2.43 Å)", "B3": "2 B at 1.84 Å (115° apart), 5 Mo (4 at 2.33 and 1 at 2.48 Å) and 2 Nb at 2.49 Å"}, "lowest_mixture_of_other_formulas": [{"formula": "MoB", "space_group": "I4_1/amd", "share_of_atoms": 0.4, "formation_energy_eV_per_atom": -0.525, "structure_is_from": "the Materials Project"}, {"formula": "Nb5B12", "space_group": "R-3m", "share_of_atoms": 0.378, "formation_energy_eV_per_atom": -0.719, "structure_is_from": "our own calculations"}, {"formula": "Nb2B3", "space_group": "Cmcm", "share_of_atoms": 0.222, "formation_energy_eV_per_atom": -0.819, "structure_is_from": "the Materials Project"}], "energy_above_that_mixture_meV_per_atom": -6}, "structure": {"cell": {"a": 3.243, "b": 19.226, "c": 3.099}, "sites": [["Nb", "4c", 0, 0.0711, 0.25], ["Mo", "4c", 0, 0.7983, 0.25], ["B", "4c", 0, 0.3819, 0.25], ["B", "4c", 0, 0.4768, 0.25], ["B", "4c", 0, 0.6695, 0.25]], "relaxed_in": "r²SCAN", "before_relaxation": {"source": "a calculated one from the Alexandria database", "space_group": "Cmcm", "cell": {"a": 3.267, "b": 19.306, "c": 3.112}, "sites": [["Nb", "4c", 0, 0.071, 0.25], ["Mo", "4c", 0, 0.7981, 0.25], ["B", "4c", 0, 0.3818, 0.25], ["B", "4c", 0, 0.4768, 0.25], ["B", "4c", 0, 0.6695, 0.25]]}}, "notes_on_the_results": {"notes": ["The relaxed crystal is itself among the listed phases, one from Alexandria.", "No lower state came from starting with parallel or opposed spins."]}, "run_times": {"relaxation_and_ground_state": ["The learned potential PET-MAD, first guess at the structure, which DFT may not use (10 atoms): 10 s on 4 vCPUs (Intel Xeon).", "r²SCAN single point, 13 runs: from 7 s (10 atoms, 900 k-points) to 53 s (20 atoms, 168 k-points, spin-polarised, light settings) on 4 vCPUs, summing to 4.5 min.", "r²SCAN relaxation, 2 runs (10 atoms): 12 s (384 k-points, 5 steps) and 35 s (900 k-points, 4 steps) on 4 vCPUs (Intel Xeon).", "r²SCAN single point with band energies (10 atoms, 528 k-points, bands at 387 k-points): 13 s on 4 vCPUs (AMD EPYC 9R45).", "Together these used 23 vCPU-minutes."]}}